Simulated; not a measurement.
{"property": "core-level binding energies and their shifts (XPS)", "surface": "bare Rh(111)", "species": "SiH2(NMe2)2 (bis(dimethylamino)silane), after a reaction on the surface. It is split into C4H12N2Si (bonded to the surface's Rh) and 2 × H (bonded to the surface's Rh). Within the adsorbate 2 Si–H bonds opened.", "structure_from": "r²SCAN+rVV10 in our DFT code relaxed it, after a search with a learned potential. That search was for the whole adsorbate and met this product on the way, so other products may lie lower, and the barrier to it wasn't calculated. In that functional it lies at -4.43 eV from the clean slab and the free adsorbate.", "series": ["Core levels of the products of the adsorption of the dimethylaminosilanes on bare Rh(111), changing the number of amino groups", "Core levels of the products of the adsorption of the disubstituted silanes, SiH2X2, on bare Rh(111), changing the group X", "Core levels of the products of the adsorption of SiH2(NMe2)2 on the close-packed faces of bare metals, changing the metal"], "slab": "The slab was cut from the bulk crystal, with 4 atomic layers. The lowest 2 are held at the bulk's places. Here its cell has 64 Rh, Si, 14 H, 4 C and 2 N in all, on 0.99 nm², which makes 1.01 of the added species per nm².", "definition": "A binding energy is the energy that takes one electron out of that atom's core shell, with the other electrons relaxed and the nuclei held, as in the main line of an X-ray photoelectron spectrum (XPS). It counts from the Fermi level. For a shift from a gas, the clean face's work function is added. A shift is this line less the other, so that a positive one is a higher binding energy. Its initial-state part is the change in the depth of the shell's Kohn–Sham level without a hole, and its final-state part is the rest, which is negative where the hole is better screened. Satellites, multiplets and vibrations are left out.", "method": "Plane-wave PAW DFT in VASP 6.6.1, in r²SCAN, RPBE and PBEsol, all on that one structure, with a cutoff of 450 eV, real-space projectors, Gaussian smearing of 0.15 eV, a Γ-centred 3×3 mesh, and the Coulomb kernel cut off across the vacuum. The PAW files are Rh, Si_GW, H, C and N_GW. Each energy is the difference of two self-consistent total energies, with and without the hole (ΔSCF). The hole is spherical and has no spin, and the rest of the core is frozen. The runs have no spin. The electron goes to the Fermi level. Our own classical correction, for a charge and its mirror image with the calculated dipole, takes out the repulsion of the hole's periodic images. Charges are Bader's, from critic2, and count the hole's own. They're only a rough guide to a shift, since a hole makes its atom's basin swell, and the border between two atoms of one element moves easily. So a species' gain of Bader electrons overstates what the hole draws from the slab, most of all where its atom is bonded to the surface. A bond here is a distance within about 0.4 Å of the sum of two covalent radii. For H that is 0.3 Å, so a line's fragment may be named without an H that bridges to the surface.", "scale": "The calculation gives only differences, so each functional is made to match one measured line of each element, which no shift depends on: Si 2p3/2 at 107.1 eV in SiH4 gas (our estimate from the 107.3 eV that Ozaki et al., 2016 give for Si 2p, which we take for the doublet's centre); N 1s at 405.52 eV in NH3 gas (as given by Jana and Herbert, 2023); C 1s at 290.84 eV in CH4 gas (as given by Wang and Chong, 2025); Rh 3d5/2 at 307.2 eV from the Fermi level in rhodium (as given by the X-Ray Data Booklet).", "known_errors": "Our lab check was on faces of metals, clean and with atoms or small molecules. r²SCAN missed 19 measured shifts of the substrate's own top atoms by 0.07 eV on average, or 20% of their mean size (RPBE by 0.06 eV and PBEsol by 0.06 eV), and by 0.1 at most, and had the right sign in 15 of the 15 of 0.2 eV or more. It missed 34 binding energies by 0.20 eV on average, or 0.05% (RPBE by 0.26 eV and PBEsol by 0.27 eV), and by 0.7 at most. In a change of those from one species or surface to another it missed by 0.29 eV, or 23% of the changes' mean size. That met our own marks. It had no case like this one, with such a species on this sort of substrate, so these values' errors may be larger. On the molecules by which we chose the PAW files, r²SCAN's shifts differed on average from those of all-electron PySCF, whose whole core relaxes, by 0.18 eV for Si (7%; 6 molecules; 0.11 eV in the final-state part alone), 0.04 eV for N (1%; 8 molecules; 0.02 eV in the final-state part alone) and 0.05 eV for C (1%; 10 molecules; 0.03 eV in the final-state part alone). No all-electron calculation has tested the frozen core of Rh. In tests on Al, Cu or Ru, a line moved by 0.02 eV on average and 0.07 at most with the holes twice as far apart, at the same coverage (6 holes, in PBEsol); by 0.01 eV on average and 0.02 at most with a finer k-mesh (6 holes, in PBEsol); by 0.04 eV on average and 0.14 at most with a cutoff of 600 eV and exact projectors (6 holes, in r²SCAN). At the top of a tall species the holes' distance moved one by 0.11 eV. No thicker slab of a metal was tested. No shift of a surface species from a free molecule was checked against measurements, and such a one also has the error of the face's vacuum level. The lines are for this coverage, and include the field of the species in the other cells. In three PBEsol tests outside metals, a quarter of the coverage moved a line by 0.14 to 0.37 eV, or 14 to 27% of the species' change to the vacuum level. A line also depends on its structure: bonds 0.02 Å shorter moved one molecule's Hf 4f by 0.22 eV.", "substrate": {"about": "Its own lines are of a hole in a supercell of 64 atoms of the bulk crystal, at the slab's calculated lattice. The scales' crystals have lattices of their own, so even a pure metal's line can differ a little from the one that sets its scale.", "binding_energy_eV": {"Rh 3d5/2": {"r²SCAN": 307.22, "RPBE": 307.22, "PBEsol": 307.22}}, "clean_face's_work_function_eV": {"r²SCAN": 5.14, "RPBE": 4.97, "PBEsol": 5.29}, "work_function_with_the_species_in_r²SCAN_eV": 3.76}, "lines": [{"line": "Si 2p3/2", "atom": "Si1", "which_is": "Si in C4H12N2Si, bonded to 2 N, and to 3 Rh of the surface", "atoms_like_it_with_itself": 1, "bond_lengths_ang": {"N": [1.71, 1.81], "surface Rh": [2.29, 2.29, 2.61]}, "height_over_the_clean_face's_outermost_heavy_atom_ang": 1.9, "binding_energy_eV": {"r²SCAN": 99.96, "RPBE": 99.98, "PBEsol": 100.01}, "shifts": [{"from": "free SiH2(NMe2)2's Si bonded to 2 H and 2 N", "eV": {"r²SCAN": -1.25, "RPBE": -1.31, "PBEsol": -0.98}, "initial-state_part_in_r²SCAN_eV": 1.81, "final-state_part_in_r²SCAN_eV": -3.06}], "in_r²SCAN": {"bader_charge_without_and_with_the_hole_e": [2.2, 1.42], "species'_gain_of_bader_electrons_with_the_hole": 1.51, "correction_for_the_hole's_images_already_included_eV": -0.01}}, {"line": "N 1s", "atom": "N2", "which_is": "N in C4H12N2Si, bonded to 2 C and Si, and to Rh of the surface", "atoms_like_it_with_itself": 1, "bond_lengths_ang": {"C": [1.47, 1.47], "Si": [1.81], "surface Rh": [2.2]}, "height_over_the_clean_face's_outermost_heavy_atom_ang": 2.3, "binding_energy_eV": {"r²SCAN": 398.88, "RPBE": 398.91, "PBEsol": 399.03}, "shifts": [{"from": "free SiH2(NMe2)2's N bonded to 2 C and Si", "eV": {"r²SCAN": 0.03, "RPBE": -0.06, "PBEsol": 0.16}, "initial-state_part_in_r²SCAN_eV": 2.84, "final-state_part_in_r²SCAN_eV": -2.81}], "in_r²SCAN": {"bader_charge_without_and_with_the_hole_e": [-1.41, -1.29], "species'_gain_of_bader_electrons_with_the_hole": 0.72, "correction_for_the_hole's_images_already_included_eV": -0.02}}, {"line": "C 1s", "atom": "C3", "which_is": "C in C4H12N2Si, bonded to 3 H and N", "atoms_like_it_with_itself": 4, "bond_lengths_ang": {"H": [1.09, 1.1, 1.1], "N": [1.45]}, "height_over_the_clean_face's_outermost_heavy_atom_ang": 4.7, "doubt": "With a hole in every cell the work function is under 2 eV, so the species probably draws too many electrons. In one such test, putting the holes twice as far apart cut those by 30%, and the line by 0.11 eV. The hole draws much of an electron from the slab, although it lies over 4 Å above the surface. That state may be weak in a spectrum, whose main line would then lie higher.", "binding_energy_eV": {"r²SCAN": 286.15, "RPBE": 286.15, "PBEsol": 286.06}, "shifts": [{"from": "free SiH2(NMe2)2's C bonded to 3 H and N", "eV": {"r²SCAN": 0.03, "RPBE": -0.06, "PBEsol": 0.11}, "initial-state_part_in_r²SCAN_eV": 1.57, "final-state_part_in_r²SCAN_eV": -1.54}], "in_r²SCAN": {"bader_charge_without_and_with_the_hole_e": [0.43, -0.74], "species'_gain_of_bader_electrons_with_the_hole": 0.66, "range_of_the_like_atoms'_initial-state_shifts_from_this_one_eV": [-0.26, 0.08], "correction_for_the_hole's_images_already_included_eV": -0.23}}, {"line": "N 1s", "atom": "N4", "which_is": "N in C4H12N2Si, bonded to 2 C and Si", "atoms_like_it_with_itself": 1, "bond_lengths_ang": {"C": [1.45, 1.45], "Si": [1.71]}, "height_over_the_clean_face's_outermost_heavy_atom_ang": 3.4, "binding_energy_eV": {"r²SCAN": 398.37, "RPBE": 398.39, "PBEsol": 398.47}, "shifts": [{"from": "free SiH2(NMe2)2's N bonded to 2 C and Si", "eV": {"r²SCAN": -0.48, "RPBE": -0.58, "PBEsol": -0.39}, "initial-state_part_in_r²SCAN_eV": 1.81, "final-state_part_in_r²SCAN_eV": -2.29}], "in_r²SCAN": {"bader_charge_without_and_with_the_hole_e": [-1.55, -1.33], "species'_gain_of_bader_electrons_with_the_hole": 0.76, "correction_for_the_hole's_images_already_included_eV": -0.1}}, {"line": "Rh 3d5/2", "atom": "Rh5", "which_is": "surface Rh bonded to H and 9 Rh, and to Si of the species", "atoms_like_it_with_itself": 2, "bond_lengths_ang": {"H": [1.79], "Rh": "2.69 to 2.74", "species Si": [2.29]}, "height_over_the_clean_face's_outermost_heavy_atom_ang": 0.1, "binding_energy_eV": {"r²SCAN": 307.07, "RPBE": 307.04, "PBEsol": 307.0}, "shifts": [{"from": "the substrate's own line", "eV": {"r²SCAN": -0.15, "RPBE": -0.18, "PBEsol": -0.22}, "initial-state_part_in_r²SCAN_eV": -0.44, "final-state_part_in_r²SCAN_eV": 0.29}], "in_r²SCAN": {"bader_charge_without_and_with_the_hole_e": [-0.36, -0.4], "correction_for_the_hole's_images_already_included_eV": 0.0}}, {"line": "Rh 3d5/2", "atom": "Rh6", "which_is": "surface Rh bonded to H and 9 Rh", "atoms_like_it_with_itself": 4, "bond_lengths_ang": {"H": [1.88], "Rh": "2.63 to 2.72"}, "height_over_the_clean_face's_outermost_heavy_atom_ang": 0.0, "binding_energy_eV": {"r²SCAN": 306.81, "RPBE": 306.81, "PBEsol": 306.8}, "shifts": [{"from": "the substrate's own line", "eV": {"r²SCAN": -0.41, "RPBE": -0.41, "PBEsol": -0.42}, "initial-state_part_in_r²SCAN_eV": -0.46, "final-state_part_in_r²SCAN_eV": 0.05}], "in_r²SCAN": {"bader_charge_without_and_with_the_hole_e": [-0.02, -0.13], "correction_for_the_hole's_images_already_included_eV": 0.0}}, {"line": "Rh 3d5/2", "atom": "Rh7", "which_is": "surface Rh bonded to 9 Rh, and to N and Si of the species", "atoms_like_it_with_itself": 1, "bond_lengths_ang": {"Rh": "2.66 to 2.76", "species N": [2.2], "species Si": [2.61]}, "height_over_the_clean_face's_outermost_heavy_atom_ang": 0.1, "binding_energy_eV": {"r²SCAN": 307.21, "RPBE": 307.17, "PBEsol": 307.17}, "shifts": [{"from": "the substrate's own line", "eV": {"r²SCAN": -0.01, "RPBE": -0.05, "PBEsol": -0.05}, "initial-state_part_in_r²SCAN_eV": -0.18, "final-state_part_in_r²SCAN_eV": 0.17}], "in_r²SCAN": {"bader_charge_without_and_with_the_hole_e": [0.07, -0.04], "correction_for_the_hole's_images_already_included_eV": 0.0}}], "agreement_of_the_functionals": {"shifts_whose_sign_they_agree_on": 4, "shifts_whose_sign_they_disagree_on": 0, "other_shifts_within_0.1_eV_of_zero_in_one_or_more": 3, "their_mean_span": "0.15 eV, or 44% of the shifts' mean size"}, "clean_face's_top_atoms'_binding_energies_in_r²SCAN_eV": ["Rh bonded to 9 Rh, 0.0 Å deep: 306.79", "Rh bonded to 12 Rh, 2.2 Å deep: 307.41"], "structure": {"about": "In Å, with z along the outward normal. The atoms with lines are numbered, and the rest of the species and the slab's nearest atoms follow.", "cell_ang": [[10.714, 0.0, 0.0], [-5.357, 9.279, 0.0], [0.0, 0.0, 22.0]], "atoms": ["Si1 0.00 0.00 0.00", "N2 0.00 1.76 0.42", "C3 0.16 -0.38 2.80", "N4 -0.03 -0.89 1.46", "Rh5 -1.36 -0.44 -1.79", "Rh6 -2.67 6.48 -1.87", "Rh7 0.00 1.92 -1.77", "C 1.21 2.38 1.00", "C -1.20 2.34 1.03", "H 2.11 1.89 0.61", "H 1.25 3.44 0.73", "H 1.20 2.30 2.09", "H -1.26 3.41 0.80", "H -2.10 1.85 0.63", "H -1.18 2.22 2.12", "C -0.07 -2.34 1.43", "H 1.12 -0.72 3.22", "H 0.15 0.71 2.82", "H -0.64 -0.73 3.46", "H -0.35 -2.71 0.43", "H -0.83 -2.71 2.13", "H 0.90 -2.78 1.69", "H -2.69 -1.21 -0.86", "H -2.67 8.07 -0.85", "Rh 1.37 -0.45 -1.78", "Rh -5.35 6.48 -1.90", "Rh 2.71 1.89 -1.91", "Rh -2.71 1.90 -1.90", "Rh -1.34 4.21 -1.91", "Rh -2.67 4.97 -4.05", "Rh 1.35 4.21 -1.91", "Rh -4.02 4.19 -1.91", "Rh 0.00 6.50 -1.90", "Rh -1.33 7.29 -4.05", "Rh -4.01 7.29 -4.05", "Rh -4.05 -0.43 -1.87", "Rh -2.68 -2.80 -1.87", "Rh -1.32 2.63 -4.03", "Rh 0.01 0.31 -4.01", "Rh 1.34 2.63 -4.03", "Rh -2.66 0.32 -4.05", "Rh -1.30 8.84 -1.87", "Rh -1.32 -1.99 -4.05", "Rh 4.03 4.19 -1.91"]}, "run_times": ["the ground state of a slab in VASP, in PBEsol and then RPBE and then r²SCAN (85 atoms): 1,531 s on 16 vCPUs (AMD EPYC).", "a core hole of a slab in VASP, in PBEsol and then RPBE and then r²SCAN, 7 runs (85 atoms): 1,616 to 3,739 s each on 16 vCPUs (AMD EPYC, Intel Xeon)."]}